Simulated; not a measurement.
{"formula": "Fe3Rh12Cu", "space_group": "P4/mmm", "property": "relaxed structure and formation energy", "method": {"name": "r²SCAN", "program": "dft", "known_error": "On magnetic metals in our tests, it missed measured formation enthalpies by 0.08 eV per atom and volumes by 2% on average. Its competing phases and elements may have used any of our builds. Put on one zero, their energies agreed within 0.13 meV per atom in nine of ten, but about one magnetic run in fifty ended in another state."}, "notes": ["A learned potential took the relaxation's first steps, and DFT finished it. No distortion of lower symmetry was looked for, except any that an order of spins or orbitals brings, so the crystal may be unstable against one.", "The hull is built from a list of measured and predicted phases of these elements, in the same method. Most of those were relaxed by a learned potential and then loosely by DFT, which in a few left the potential's cell as it was.", "In our tests the cohesive energies of 22 transition metals missed by 0.4 eV per atom on average, and a compound carries its elements' errors in proportion.", "The states at the Fermi level are averaged over about 0.1 eV.", "A label such as Fe1 counts that element's sites, in the structure's order.", "The formation energy is relative to ferromagnetic bcc Fe, fcc Rh and fcc Cu.", "Our list of phases has no other structure of this formula, so none was compared.", "r²SCAN puts the magnetic metals Cr, Fe and Co too low in energy beside many of their compounds, so one that has been made can seem unstable, most of all where that element is among its competing phases. In our tests, the formation energies of CoSb, Co₂P, Zr₂Co, HfCo₂, FeGe, FeSi and Cr₃Si lay about 0.1 to 0.2 eV per atom above measured ones, but those of Pt's alloys with Cr or Fe (CrPt₃, FePt, FePt₃ and Fe₃Pt) lay about as far below.", "r²SCAN can give a metal moments that are too large, or that the real one lacks, and can choose the wrong order."], "caution": "Some of these results are doubtful; see the notes after them.", "values": {"formation_energy_eV_per_atom": -0.06, "energy_above_hull_meV_per_atom": 43, "cohesive_energy_eV_per_atom": 5.26, "band_gap_eV": 0.0, "states_at_fermi_level_per_eV_per_atom": 0.88, "unenhanced_sommerfeld_coefficient_mJ_per_K2_per_mol_of_atoms": 2.07, "density_g_per_cm3": 11.33, "volume_Å3_per_atom": 13.42, "magnetic_order": "antiferromagnetic", "kind_of_order_is_decided_in_this_method": false, "net_moment_μB_per_formula_unit": 0.0, "dimensions_of_bonding": 3, "is_polar": false, "nearest_neighbours_Å": {"Fe–Rh": 2.64, "Rh–Rh": 2.66, "Rh–Cu": 2.67}, "neighbours": {"Fe1 and Fe2": "12 Rh at 2.64 to 2.69 Å [cuboctahedron]", "Rh1, Rh3 and Rh4": "8 Rh at 2.66 to 2.67 Å and 4 Fe at 2.67 to 2.69 Å [cuboctahedron]", "Rh2": "4 Cu at 2.67 Å and 8 Rh at 2.67 Å [cuboctahedron]", "Rh5": "2 Fe at 2.64 Å, 8 Rh at 2.67 Å and 2 Cu at 2.67 Å [cuboctahedron]", "Cu": "12 Rh at 2.67 Å [cuboctahedron]"}, "shortest_distances_of_other_pairs_Å": {"Fe–Cu": 3.74, "Fe–Fe": 3.78, "Cu–Cu": 3.78}, "lowest_mixture_of_other_formulas": [{"formula": "Fe3Rh4Cu", "space_group": "R-3m", "share_of_atoms": 0.5, "formation_energy_eV_per_atom": -0.207, "structure_is_by_analogy": true}, {"formula": "Rh", "share_of_atoms": 0.5}], "energy_above_that_mixture_meV_per_atom": 43}, "structure": {"cell": {"a": 3.775, "c": 15.069}, "sites": [["Fe", "1a", 0, 0, 0], ["Fe", "2g", 0, 0, 0.2521], ["Rh", "1c", 0.5, 0.5, 0], ["Rh", "1d", 0.5, 0.5, 0.5], ["Rh", "2h", 0.5, 0.5, 0.2492], ["Rh", "4i", 0, 0.5, 0.125], ["Rh", "4i", 0, 0.5, 0.3744], ["Cu", "1b", 0, 0, 0.5]], "relaxed_in": "r²SCAN", "before_relaxation": {"source": "a calculated one from the Alexandria database", "space_group": "P4/mmm", "cell": {"a": 3.815, "c": 15.195}, "sites": [["Fe", "1a", 0, 0, 0], ["Fe", "2g", 0, 0, 0.2508], ["Rh", "1c", 0.5, 0.5, 0], ["Rh", "1d", 0.5, 0.5, 0.5], ["Rh", "2h", 0.5, 0.5, 0.2493], ["Rh", "4i", 0, 0.5, 0.1249], ["Rh", "4i", 0, 0.5, 0.3736], ["Cu", "1b", 0, 0, 0.5]]}}, "notes_on_the_results": {"notes": ["The magnetic order is undecided, since the lowest states are too close to rank with confidence."]}, "run_times": {"relaxation_and_ground_state": ["The learned potential PET-OMat, first guess at the structure, which DFT may not use (16 atoms): 15 s on 4 vCPUs (AMD EPYC).", "r²SCAN single point, 4 runs (16 atoms): from 22 s (50 k-points, spin-polarised) to 57 s (200 k-points, spin-polarised, light settings) on 4 vCPUs (Intel Xeon), summing to 2.6 min.", "r²SCAN single point, 21 runs (spin-polarised): from 11 s (16 atoms, 256 k-points, light settings) to 2.2 min (32 atoms, 648 k-points) on 16 vCPUs, summing to 14 min.", "r²SCAN relaxation, 8 runs (spin-polarised): from 24 s (16 atoms, 196 k-points, 5 steps) to 4.0 min (32 atoms, 648 k-points, 4 steps) on 16 vCPUs, summing to 11 min.", "r²SCAN single point with band energies (32 atoms, 648 k-points, bands at 77 k-points, spin-polarised): 2.1 min on 16 vCPUs (AMD EPYC).", "Together these used 7.5 vCPU-hours."]}}